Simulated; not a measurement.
{"formula": "BaCd2As2", "space_group": "P-3m1", "property": "point defect", "of": {"defect": "Ba vacancy"}, "method": {"name": "r²SCAN+rVV10 supercell at one k-point, searched from several starting structures in PBEsol, corrected for its size, and set against HSE06's band edges", "program": "VASP 6.6.1, with our DFT code for the band edges and the permittivity, and pydefect 0.10.1 for the correction"}, "notes": ["Charges from +2 to −2 were calculated, in a supercell of 50 atoms whose images lie 11.0 Å apart. There, at one mean-value k-point, away from Γ, VASP relaxed 16 defect structures with PBEsol, and then, with r²SCAN+rVV10, the best at each charge that the defect held. A relaxation stops, often at its first step in the second functional, once it is predicted to gain under 4 meV more in the first or 8 meV in the second, and that gain is counted. One that runs out of steps may have up to 50 meV left. The size correction (after Kumagai and Oba) uses a static permittivity of 19 to 23 by axis.", "At a charge of 0 or above, the vacancy's holes can bond the anions around it in many ways. So further starting structures brought those anions together, or moved one towards the empty site. The most promising new structures, if any, were also relaxed in r²SCAN+rVV10, and count where it finds them clearly lower. A still lower one isn't ruled out."], "caution": "Some of these results are doubtful; see the notes after them.", "values": {"host_band_gap_eV": 0.98, "stable_charges": [0, -1, -2], "transition_levels": [{"charges": "0/-1", "above_valence_band_eV": 0.01, "below_conduction_band_eV": 0.97, "kind": "shallow acceptor"}, {"charges": "-1/-2", "above_valence_band_eV": 0.05, "below_conduction_band_eV": 0.93, "kind": "shallow acceptor"}], "formation_energy_with_fermi_level_at_valence_band_top_eV": {"0": 1.59, "-1": 1.6, "-2": 1.66}, "formation_energy_with_fermi_level_in_mid_gap_eV": 0.67, "growth_for_these_energies": {"favours_the_defect": "most", "chemical_potentials_from_elements_at_0_K_eV": {"Ba": -3.43}, "in_equilibrium_with": ["solid CdAs from the Materials Project"]}, "opposite_growth": {"chemical_potentials_from_elements_at_0_K_eV": {"Ba": -1.86}, "in_equilibrium_with": ["solid BaCd₁₁ from the Materials Project", "solid Ba₂CdAs₂ from the Materials Project"], "adds_to_formation_energy_eV": 1.57}}, "structure": {"cell": {"a": 4.521, "c": 7.688}, "sites": [["Ba", "1a", 0, 0, 0], ["Cd", "2d", "1/3", "2/3", 0.3708], ["As", "2d", "1/3", "2/3", 0.7367]], "relaxed_in": "r²SCAN+rVV10", "starting_structure": "a calculated one from the Materials Project"}, "ground_state": {"method": "r²SCAN+rVV10", "program": "our DFT code", "energy_above_hull_meV_per_atom": 0, "magnetic_order": "none"}, "notes_on_the_results": {"notes": ["Aligned by the mean electrostatic potential, HSE06's valence-band top lies 0.16 eV below r²SCAN+rVV10's, and its conduction-band bottom 0.15 eV above r²SCAN+rVV10's, whose gap is 0.68 eV with the supercell's settings. Unless it is said below, a deep level stays put while those edges move, so its depth changes by that edge's shift.", "The level (0/−1) is shallow: no deeper state of its hole was found by a search that began in PBEsol, and a hydrogen-like model with a calculated band mass of 0.39 free-electron masses binds it by roughly 0.013 eV. The level (−1/−2) is shallow: no deeper state of its hole was found by a search that began in PBEsol, and a hydrogen-like model with a calculated band mass of 0.39 free-electron masses binds it by roughly 0.052 eV.", "At a charge of −2, its 6 nearest As (at first 3.30 Å away) move by under 0.05 Å on average, and its 6 nearest Cd (at first 3.86 Å away) move about 0.05 Å inwards.", "With the Fermi level at the valence-band top, the formation energy is 2.60 eV at a charge of +2 and 2.99 eV at +1. By these runs those charges are never stable, and in a larger cell the defect may not keep them.", "With the Fermi level less than 0.15 eV below the conduction-band bottom its energy is below zero, so it would form until it had pushed the Fermi level back.", "The remaining notes are on the crystal's structure and ground state.", "Learned potentials relaxed some other structures of this formula and put them higher, and DFT didn't calculate them, so one may still be lower.", "At its size, the gap in r²SCAN+rVV10 is typically 20 to 40% too narrow, by our tests, and can be under half the real one."], "on_the_method": {"known_error": "This sort of defect wasn't checked systematically, but donors' levels deeper than 0.1 eV were 0.4 eV from measured ones on average, and anion vacancies' 0.6 eV; formation energies were 0.5 eV off for Schottky and Frenkel pairs, nearly all in halides, and a like calculation of neutral oxygen vacancies was 0.8 eV off."}}, "run_times": {"this_property": ["Our DFT code, r²SCAN single point, 2 runs (5 atoms): 4 s (75 k-points) and 6 s (320 k-points) on 4 vCPUs (AMD EPYC).", "Our DFT code, r²SCAN single point with band energies, 5 runs (5 atoms, 196 k-points): from 5 s (bands at 6 k-points) to 11 s (bands at 118 k-points) on 4 vCPUs (AMD EPYC), summing to 35 s.", "Our DFT code, HSE06 single point with band energies (5 atoms, 144 k-points, bands at 1 k-point): 22 s on 16 vCPUs (AMD EPYC).", "Our DFT code, r²SCAN single point with band energies (5 atoms, 196 k-points, bands at 4 k-points): 13 s on 4 vCPUs (Intel Xeon).", "Our DFT code, r²SCAN DFPT Γ-point phonons, permittivity and Born charges with their ground state (5 atoms, 320 k-points, 845-point k-mesh for the density and further k-points of its own for the field's response): 42 s on 16 vCPUs (AMD EPYC).", "pydefect, finite-size charge corrections, 14 runs: 2 to 3 s each on 4 vCPUs (AMD EPYC), summing to 33 s.", "Its runs, timed or not, include those on the perfect crystal, and any on an element, but not those behind its hull of competing phases."]}}